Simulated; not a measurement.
{"formula": "Ag2CrO5", "space_group": "C2/c", "property": "effective masses", "method": {"name": "r²SCAN without spin–orbit coupling or phonons, as the bare bands' conductivity masses, averaged over each edge's carriers at 300 K", "program": "The DFT code and BoltzTraP2 26.3.1"}, "notes": ["A carrier's mass is the harmonic mean over directions.", "The distance to the next band is the least at one k-point, among the states within 0.1 eV of the edge.", "The moments are held in their order, which a real crystal may have lost at 300 K. Another order, even of nearly the same energy, can halve or double a heavy mass.", "Coordinates of k are in the reciprocal axes of the conventional cell.", "The remaining notes are on the crystal's structure and ground state.", "Where the moments lie on non-metals, the gap in r²SCAN can be far narrower than a hybrid functional's.", "r²SCAN can choose the wrong magnetic order, or give one to a crystal that really has none."], "caution": "Some of these results are doubtful; see the notes after them.", "structure": {"cell": {"a": 13.859, "b": 7.403, "c": 10.122, "beta": 120.09}, "sites": [["Ag", "8f", 0.0359, 0.2225, 0.4854], ["Ag", "8f", 0.1374, 0.0742, 0.8319], ["Cr", "8f", 0.17, 0.4455, 0.3025], ["O", "8f", 0.009, 0.0521, 0.8808], ["O", "8f", 0.0713, 0.4529, 0.6514], ["O", "8f", 0.1181, 0.274, 0.35], ["O", "8f", 0.226, 0.411, 0.9456], ["O", "8f", 0.2328, 0.1357, 0.7307]], "relaxed_in": "r²SCAN", "starting_structure": "a calculated one from the Alexandria database"}, "values": {"electron_mass_mₑ": 4.1, "electron_masses_by_direction_mₑ": {"at 12° from a": 2.2, "at 12° from the normal to the ab plane": 7.0, "along b": 7.8}, "electron_density_of_states_mass_mₑ": 8.2, "effective_density_of_conduction_states_at_300_K_per_cm3": 5.9e+20, "conduction_bottom_at": "near k = (0.2, 0.05, −0.28)", "distance_to_the_next_conduction_band_of_its_spin_eV": 0.01, "hole_mass_mₑ": 1.2, "hole_masses_by_direction_mₑ": {"at 8° from c": 0.51, "along b": 2.8, "at 8° from the normal to the bc plane": 4.8}, "hole_density_of_states_mass_mₑ": 3.2, "effective_density_of_valence_states_at_300_K_per_cm3": 1.5e+20, "valence_top_at": "near k = (0.26, 0.48, −0.52)", "distance_to_the_next_valence_band_of_its_spin_eV": 0.27}, "ground_state": {"method": "r²SCAN", "program": "dft", "energy_above_hull_meV_per_atom": 82, "magnetic_order": "antiferromagnetic"}, "notes_on_the_results": {"notes": ["The conduction band comes within 0.02 eV of its bottom at Γ too.", "The valence band comes within 0.02 eV of its top at a point near k = (0.22, 0.49, −0.52) too.", "HSE06 puts the conduction bottom at zone-boundary point k = (0, 0, 0.5), so the electrons' masses may differ from these.", "HSE06 puts the valence top at zone-boundary point k = (0.5, 0.5, −0.5), so the holes' masses may differ from these.", "The gap of these bands, 0.13 eV, is well under HSE06's, 0.80, so their edges may be other states than the real ones, or have other shapes."], "on_the_method": {"known_error": "We have no test on magnets or on bands as narrow as its electrons', whose masses depend strongly on the functional, and whose real carriers often hop as small polarons."}}, "run_times": {"this_property": ["r²SCAN single point with band energies, 9 runs (32 atoms, 100 k-points, spin-polarised): from 44 s (bands at 61 k-points) to 3.1 min (bands at 160 k-points) on 16 vCPUs, summing to 15 min.", "BoltzTraP2, band interpolation and Boltzmann transport (32 atoms, 14 bands, 575 irreducible k-points): 7 s on 4 vCPUs (AMD EPYC).", "Together these used 4.1 vCPU-hours."]}}